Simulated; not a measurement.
{"formula": "La4ON2", "space_group": "R-3m", "property": "band gap", "method": {"name": "HSE06, without phonons or spin–orbit coupling", "program": "dft", "known_error": "In our tests HSE06 left no gap in two magnets that are measured to have one of about 1 eV or more."}, "notes": ["The calculation keeps the crystal's symmetry, so it could miss a gap that needs orbitals or charges to order, or atoms to pair."], "caution": "The crystal's structure or ground state is in some doubt; see the notes after the results.", "values": {"band_gap_eV": 0.0}, "structure": {"cell": {"a": 3.672, "c": 38.075}, "sites": [["La", "6c", 0, 0, 0.1167], ["La", "6c", 0, 0, 0.2926], ["O", "3a", 0, 0, 0], ["N", "6c", 0, 0, 0.4119]], "relaxed_in": "r²SCAN+rVV10", "starting_structure": "a calculated one from the Alexandria database"}, "ground_state": {"method": "r²SCAN+rVV10", "program": "dft", "energy_above_hull_meV_per_atom": 32, "band_gap_eV": 0.0, "magnetic_order": "ferromagnetic", "kind_of_order_is_decided_in_this_method": false}, "notes_on_the_results": {"notes": ["Neither spin has a gap at the Fermi level in HSE06.", "The remaining notes are on the crystal's structure and ground state.", "The magnetic order is undecided, since a rougher run with opposed spins, which are slight within the atomic spheres, ended near or below parallel spins and wasn't followed up. DFT often gives a metal weak moments that the real one lacks, so this one's may not be real."]}, "run_times": {"this_property": ["HSE06 single point with band energies (7 atoms, 121 k-points, bands at 9 k-points, spin-polarised): 47 s on 16 vCPUs (AMD EPYC)."]}}